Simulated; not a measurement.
{"formula": "Be2GeCl6", "space_group": "C2/c", "property": "band gap", "method": {"name": "HSE06, without phonons or spin–orbit coupling, but for the values that name the coupling", "program": "dft"}, "notes": ["Coordinates of k are in the reciprocal axes of the conventional cell."], "structure": {"cell": {"a": 12.117, "b": 11.405, "c": 6.034, "beta": 102.11}, "sites": [["Be", "8f", 0.1988, 0.0773, 0.3034], ["Ge", "4e", 0, 0.3642, 0.25], ["Cl", "8f", 0.1217, 0.2214, 0.1263], ["Cl", "8f", 0.1344, 0.4022, 0.6615], ["Cl", "8f", 0.1459, 0.0657, 0.6018]], "relaxed_in": "r²SCAN", "starting_structure": "a calculated one from the Alexandria database"}, "values": {"band_gap_eV": 4.31, "gap_type": "direct", "valence_top_at": "zone-boundary point k = (1, 0, 0)", "conduction_bottom_at": "zone-boundary point k = (1, 0, 0)", "least_direct_gap_eV": 4.31, "band_gap_with_spin_orbit_eV": 4.31}, "ground_state": {"method": "r²SCAN", "program": "dft", "energy_above_hull_meV_per_atom": 58, "band_gap_eV": 3.66, "magnetic_order": "none"}, "notes_on_the_results": {"notes": ["Spin–orbit coupling doesn't change the gap in r²SCAN on this structure, and so is taken not to change HSE06's."], "on_the_method": {"known_error": "In our tests on ten ionic halides to which it gave 4 to 6 eV, HSE06 was 1.1 to 2.6 eV narrower than the measured band gap."}}, "run_times": {"this_property": ["HSE06 single point with band energies (18 atoms, 12 k-points, bands at 3 k-points): 17 s on 16 vCPUs (Intel Xeon).", "r²SCAN+SOC single point with band energies (18 atoms, 24 k-points, with a search for the band edges over many further k-points): 15 s on 16 vCPUs (Intel Xeon).", "Together these used 8.5 vCPU-minutes.", "Of these, the runs added for a study of the band edges with spin–orbit coupling (methods run: r²SCAN+SOC) used 4.0 vCPU-minutes.", "A calculation may also rest on runs that weren't added for it."]}}